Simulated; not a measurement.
{"formula": "La2CoO4", "space_group": "I4/mmm", "property": "shifts of the vibrations at Γ with pressure", "method": {"name": "harmonic modes at Γ, from force constants by displacements in r²SCAN+U, in cells with 2% less and more volume, with the shape and atoms relaxed, in the same magnetic order", "program": "The DFT code, with our own scripts for the modes and their slopes", "known_error": "We haven't tested a magnet's slopes against measurement, but in 14 insulators without moments, half of 62 measured slopes, all under 10 cm⁻¹ per GPa, were met within 0.4."}, "notes": ["A Grüneisen parameter is −d ln ν/d ln V, and a slope is that times the frequency over the bulk modulus, both at zero pressure and 0 K.", "Under 50 cm⁻¹ neither a Grüneisen parameter nor a slope counts as a value, since a small error in the forces can change them much.", "In our tests, two codes' Grüneisen parameters differed by up to 0.15 for lines above 170 cm⁻¹, and mostly by up to 0.4 for those from 90 to 150, and none under 90 was compared. For a line near 90 cm⁻¹ that pressure softens fast, they were −5.9 and −4.4.", "Polar modes are taken at their transverse frequencies.", "The magnetic order lowers the symmetry, and so splits some lines. Their means are given.", "Wavevectors q are in the reciprocal axes of the conventional cell.", "The remaining notes are on the crystal's structure and ground state.", "A real form can lie above another if it is made at high pressure or temperature. DFT can also misrank two forms, as r²SCAN puts rutile above anatase, and hcp Co above bcc.", "In our tests on oxides, the gap in r²SCAN with a U missed measured ones by 0.5 eV on average, and was about as often too wide as too narrow.", "r²SCAN+U can choose the wrong magnetic order, or give one to a crystal that really has none."], "caution": "Some of these results are doubtful; see the notes after them.", "structure": {"cell": {"a": 3.885, "c": 12.712}, "sites": [["La", "4e", 0, 0, 0.3623], ["Co", "2a", 0, 0, 0], ["O", "4c", 0, 0.5, 0], ["O", "4e", 0, 0, 0.1811]], "relaxed_in": "r²SCAN+U (U = 2.3 eV on Co)", "starting_structure": "a calculated one from the Materials Project"}, "values": {"highest_mode_slope_cm-1_per_GPa": 8.4, "highest_mode_gruneisen_parameter": 1.92, "least_gruneisen_parameter_of_modes_from_50_cm-1": 0.73, "modes": [{"frequency_cm-1": 43, "symmetry": "Eg", "allowed_in": "Raman", "gruneisen_parameter": null, "slope_cm-1_per_GPa": null, "kinetic_energy_and_motion": "La 90%"}, {"frequency_cm-1": 83, "symmetry": "Eu", "allowed_in": "infrared", "gruneisen_parameter": 10.9, "slope_cm-1_per_GPa": 5.8, "kinetic_energy_and_motion": "O 76%, La 18%"}, {"frequency_cm-1": 158, "symmetry": "A2u", "allowed_in": "infrared", "gruneisen_parameter": 2.2, "slope_cm-1_per_GPa": 2.3, "kinetic_energy_and_motion": "Co 79%, La 20%"}, {"frequency_cm-1": 185, "symmetry": "Eu", "allowed_in": "infrared", "gruneisen_parameter": 1.7, "slope_cm-1_per_GPa": 2.0, "kinetic_energy_and_motion": "O 44%, Co 43%"}, {"frequency_cm-1": 217, "symmetry": "Eg", "allowed_in": "Raman", "gruneisen_parameter": 0.73, "slope_cm-1_per_GPa": 1.0, "kinetic_energy_and_motion": "O 90%"}, {"frequency_cm-1": 234, "symmetry": "A1g", "allowed_in": "Raman", "gruneisen_parameter": 1.03, "slope_cm-1_per_GPa": 1.6, "kinetic_energy_and_motion": "La 100%"}, {"frequency_cm-1": 235, "symmetry": "A2u", "allowed_in": "infrared", "gruneisen_parameter": 2.78, "slope_cm-1_per_GPa": 4.2, "kinetic_energy_and_motion": "O 84%"}, {"frequency_cm-1": 235, "symmetry": "B2u", "allowed_in": "neither Raman nor infrared", "gruneisen_parameter": 1.69, "slope_cm-1_per_GPa": 2.6, "kinetic_energy_and_motion": "O 100%"}, {"frequency_cm-1": 294, "symmetry": "Eu", "allowed_in": "infrared", "gruneisen_parameter": 1.28, "slope_cm-1_per_GPa": 2.5, "kinetic_energy_and_motion": "O 76%, Co 23%"}, {"frequency_cm-1": 431, "symmetry": "A1g", "allowed_in": "Raman", "gruneisen_parameter": 1.44, "slope_cm-1_per_GPa": 4.0, "kinetic_energy_and_motion": "O 100%; stretches Co–O"}, {"frequency_cm-1": 495, "symmetry": "A2u", "allowed_in": "infrared", "gruneisen_parameter": 0.93, "slope_cm-1_per_GPa": 3.0, "kinetic_energy_and_motion": "O 98%"}, {"frequency_cm-1": 674, "symmetry": "Eu", "allowed_in": "infrared", "gruneisen_parameter": 1.92, "slope_cm-1_per_GPa": 8.4, "kinetic_energy_and_motion": "O 87%; stretches Co–O"}], "bulk_modulus_GPa": 154, "percent_change_of_axes_for_1_percent_of_volume": {"a": 0.36, "c": 0.28}}, "ground_state": {"method": "r²SCAN+U", "program": "dft", "energy_above_hull_meV_per_atom": 26, "magnetic_order": "antiferromagnetic"}, "notes_on_the_results": {"notes": ["Its harmonic spectrum, by frozen waves, has a mode of 123i cm⁻¹ at q = (1/2, 1/2, 0), so the crystal may distort at 0 K, and all of this is for the undistorted structure.", "The remaining notes are on the crystal's structure and ground state.", "Another structure of this formula, one from the Materials Project in space group Cmce, lies 13 meV per atom below the crystal."]}, "run_times": {"this_property": ["r²SCAN+U relaxation in a fixed cell, 6 runs (14 atoms, 200 k-points, spin-polarised): from 14 s (1 step) to 26 s (3 steps) on 16 vCPUs (AMD EPYC), summing to 2.2 min.", "r²SCAN+U finite-difference Γ-point phonons with their ground state, 3 runs (14 atoms, 96 k-points, spin-polarised): 3.4 to 4.9 min each on 16 vCPUs (Intel Xeon), summing to 13 min.", "Together these used 4.0 vCPU-hours."]}}